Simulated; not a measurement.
{"formula": "GdY15O24", "space_group": "C2", "property": "relaxed structure and formation energy", "method": {"name": "r²SCAN", "program": "dft", "known_error": "On oxides and halides in our tests, it missed measured formation enthalpies by 0.07 eV per atom and volumes by 1% on average. Its competing phases and elements may have used any of our builds. Put on one zero, their energies agreed within 0.13 meV per atom in nine of ten, but about one magnetic run in fifty ended in another state."}, "notes": ["A learned potential took the relaxation's first steps, and DFT finished it. No distortion of lower symmetry was looked for, except any that an order of spins or orbitals brings, so the crystal may be unstable against one.", "The hull is built from a list of measured and predicted phases of these elements, in the same method. Most of those were relaxed by a learned potential and then loosely by DFT, which in a few left the potential's cell as it was.", "In our tests the cohesive energies of 22 transition metals missed by 0.4 eV per atom on average, and a compound carries its elements' errors in proportion.", "A label such as Y1 counts that element's sites, in the structure's order.", "The formation energy is relative to ferromagnetic hcp Gd, hcp Y (ferromagnetic in r²SCAN, unlike the real metal; the moments lower that metal by about 40 meV per Y atom) and O₂ molecules.", "Our list of phases has no other structure of this formula, so none was compared.", "The gap in r²SCAN is typically 20 to 30% too narrow, by our tests.", "r²SCAN can choose the wrong magnetic order, or give one to a crystal that really has none."], "caution": "Some of these results are doubtful; see the notes after them.", "structure": {"cell": {"a": 15.011, "b": 10.625, "c": 10.62, "beta": 134.96}, "sites": [["Gd", "2a", 0, -0.0004, 0], ["Y", "2a", 0, 0.5005, 0], ["Y", "2b", 0, 0.4352, 0.5], ["Y", "2b", 0, 0.9353, 0.5], ["Y", "4c", 0.0329, 0.2183, 0.7827], ["Y", "4c", 0.0325, 0.7172, 0.283], ["Y", "4c", 0.2494, 0.2171, 0.7489], ["Y", "4c", 0.2494, 0.4675, 0.5315], ["Y", "4c", 0.2498, 0.4679, 0.0327], ["Y", "4c", 0.2496, 0.7183, 0.7494], ["O", "4c", 0.1091, 0.0878, 0.7074], ["O", "4c", 0.1093, 0.3479, 0.0111], ["O", "4c", 0.1092, 0.5879, 0.5111], ["O", "4c", 0.1108, 0.8459, 0.2106], ["O", "4c", 0.1194, 0.3164, 0.4789], ["O", "4c", 0.1202, 0.6197, 0.9797], ["O", "4c", 0.12, 0.8165, 0.7607], ["O", "4c", 0.1213, 0.1201, 0.264], ["O", "4c", 0.1521, 0.3586, 0.7819], ["O", "4c", 0.1514, 0.5764, 0.2813], ["O", "4c", 0.1515, 0.8585, 0.5218], ["O", "4c", 0.1532, 0.0789, 0.0223]], "relaxed_in": "r²SCAN", "before_relaxation": {"source": "a guess, made by putting other elements into another crystal's structure, and relaxing or resizing it with learned potentials", "space_group": "C2", "cell": {"a": 15.001, "b": 10.62, "c": 10.616, "beta": 134.94}, "sites": [["Gd", "2a", 0, 0, 0], ["Y", "2a", 0, 0.5007, 0], ["Y", "2b", 0, 0.435, 0.5], ["Y", "2b", 0, 0.9352, 0.5], ["Y", "4c", 0.0331, 0.2184, 0.7828], ["Y", "4c", 0.0328, 0.7171, 0.2833], ["Y", "4c", 0.2492, 0.2171, 0.7487], ["Y", "4c", 0.2494, 0.4674, 0.5316], ["Y", "4c", 0.2497, 0.4679, 0.0329], ["Y", "4c", 0.2495, 0.7183, 0.7494], ["O", "4c", 0.109, 0.0876, 0.7071], ["O", "4c", 0.1093, 0.3481, 0.0113], ["O", "4c", 0.1091, 0.5876, 0.511], ["O", "4c", 0.1109, 0.8463, 0.2106], ["O", "4c", 0.1191, 0.3162, 0.4787], ["O", "4c", 0.1199, 0.6199, 0.9795], ["O", "4c", 0.1196, 0.8163, 0.7603], ["O", "4c", 0.1213, 0.1204, 0.264], ["O", "4c", 0.1523, 0.3588, 0.7823], ["O", "4c", 0.1516, 0.5762, 0.2815], ["O", "4c", 0.1516, 0.8586, 0.5218], ["O", "4c", 0.1535, 0.079, 0.0223]]}}, "values": {"formation_energy_eV_per_atom": -3.862, "energy_above_hull_meV_per_atom": 0, "cohesive_energy_eV_per_atom": 7.21, "band_gap_eV": 4.51, "gap_is_direct": false, "least_direct_gap_eV": 4.58, "density_g_per_cm3": 5.19, "volume_Å3_per_atom": 14.98, "magnetic_order": "ferromagnetic", "kind_of_order_is_decided_in_this_method": false, "net_moment_μB_per_formula_unit": 7.0, "dimensions_of_bonding": 3, "is_polar": true, "nearest_neighbours_Å": {"Y–O": 2.25, "Gd–O": 2.28}, "neighbours": {"Gd": "6 O (2 at 2.28, 2 at 2.30 and 2 at 2.37 Å)", "Y1, Y2, Y3, Y4, Y5, Y6, Y7, Y8 and Y9": "6 O at 2.25 to 2.34 Å", "O1, O2, O3, O5, O6, O7, O9, O10 and O11": "4 Y at 2.25 to 2.34 Å", "O4, O8 and O12": "3 Y at 2.25 to 2.33 Å and 1 Gd at 2.28 to 2.37 Å"}, "shortest_distances_of_other_pairs_Å": {"Y–Y": 3.51, "Gd–Y": 3.53}, "lowest_mixture_of_other_formulas": [{"formula": "Y2O3", "space_group": "Ia-3", "share_of_atoms": 0.938, "formation_energy_eV_per_atom": -3.871, "structure_is_from": "the Materials Project"}, {"formula": "Gd2O3", "space_group": "Ia-3", "share_of_atoms": 0.062, "formation_energy_eV_per_atom": -3.722, "structure_is_from": "the Materials Project"}], "energy_above_that_mixture_meV_per_atom": 0}, "notes_on_the_results": {"notes": ["Through its 6 O, Gd shares edges with 6 Y, and corners with 6 Y. Through its 6 O, each Y shares edges with 0 to 1 Gd and 5 to 6 Y, and corners with 0 to 1 Gd and 5 to 6 Y (Y–O–Y 124 to 126°).", "The relaxed crystal is itself among the listed phases, one built by analogy with a form of SmY₁₅O₂₄.", "The magnetic order is undecided, since the lowest states are too close to rank with confidence. The spins lie 9.2 Å or more apart and hardly couple, so they would be paramagnetic at all but the lowest temperatures.", "The band gap runs from the top of the valence bands at a point near k = (0.66, 0, −0.55) in the majority spin to the bottom of the conduction bands at Γ in the other. The least direct gap within one spin lies at Γ. Here k is in the reciprocal axes of the conventional cell."]}, "run_times": {"relaxation_and_ground_state": ["The learned potential PET-OMat, first guess at the structure, which DFT may not use (40 atoms): 10 s on 4 vCPUs (AMD EPYC).", "r²SCAN single point, 12 runs (spin-polarised): from 21 s (40 atoms, 24 k-points, light settings) to 2.4 min (80 atoms, 36 k-points) on 16 vCPUs (AMD EPYC), summing to 12 min.", "r²SCAN relaxation (40 atoms, 24 k-points, spin-polarised, 6 steps): 65 s on 16 vCPUs (AMD EPYC).", "r²SCAN single point with band energies, 2 runs (40 atoms, 72 k-points, spin-polarised): 1.7 min (bands at 25 k-points) and 2.8 min (bands at 70 k-points) on 16 vCPUs (AMD EPYC).", "Together these used 4.7 vCPU-hours."]}}